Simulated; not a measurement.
{"title": "H(g) + H* → H₂(g), at a surface Si atom on H-covered Si(001)-2×1, strained by +1.5% in its plane", "sort": "abstraction by a radical", "process": "epitaxy on Si from the vapour, or its doping, pretreatment or contamination", "equation": "H(g) + H* → H₂(g)", "surface": "H-covered Si(001)-2×1, strained by +1.5% in its plane: rows of dimers, eight to a cell. Each dangling bond bears H. The site is a surface Si atom. In the equation, * marks a group on the surface.", "molecules": ["atomic hydrogen"], "series": [{"series": "abstraction by a radical, as the strain changes (reaction: H(g) + H* → H₂(g); crystal: Si; face: (001)-2×1; cover of the other sites: H; at a surface Si atom)", "what_changes": "the strain", "here": "strained by +1.5% in its plane"}], "method": {"slab": "The slab has 7 atomic layers, and was built, before its strain, at the bulk's r²SCAN+rVV10 lattice constants. Its lowest two layers are held, as is the underside's ending of H. The top's reconstruction and cover were chosen, and weren't tested against others. For this record DFT relaxed all but the 64 held atoms of the slab's 160 (Si₁₁₂H₄₈), in a periodic cell of 15.61 by 15.61 Å at 90° (2.44 nm²) that is 25 Å high.", "dft": "Plane-wave PAW DFT in our DFT code, with a cutoff of 510 eV (around which the plane waves fade out), the single k-point (0.25, 0.25), Gaussian smearing of 0.02 eV and a dipole correction. Each gas is one molecule in a box, at the same cutoff. Structures were converged on r²SCAN+rVV10's own forces, to 0.03 eV/Å unless a doubt says otherwise, by our optimiser, in which a learned potential only chooses the next point. Each energy is then a single point with a search for lower electronic states, magnetic ones included. The values in HSE06-D3(BJ), rev-vdW-DF2, RPBE and ωB97M-V are such single points on r²SCAN+rVV10's structures, and not those methods' own minima or saddles. RPBE has no dispersion term, so can put a state that dispersion binds, as it does a large adsorbed molecule, far too high.", "search": "Paths were searched with the potential PET-MAD (PET-MAD-S 1.6, learned from r²SCAN without spin), with D3(BJ) added. From 1 choice of reacting atoms it relaxed 80 poses with the bonds half made, tried to climb from 2 of them to saddles, and drove the bonds from 10 other starts, and found 10 paths, repeats included. One of the lowest paths was then tried in DFT. A lower path, or another reaction altogether, may exist. Any barrier between the gas and the path's start wasn't searched for in DFT.", "clusters": "A value “on a cluster” is the slab's in ωB97M-V, plus the named method's less ωB97M-V's on H11Si4, which is cut from each structure around the reacting atoms, with H on its 8 cut bonds. A gas is its own cluster. Those runs are our DFT code's, all-electron and scalar-relativistic, with the functionals in x2c-TZVPPall with added diffuse functions, and with no counterpoise correction. CCSD(T) is on restricted Hartree–Fock orbitals, with a frozen core and frozen natural orbitals, in x2c-TZVPPall, and MP2 adds the step to x2c-QZVPPall with diffuse functions, without extrapolating. Whatever the cluster leaves out, such as most of a molecule's binding by dispersion, stays the hybrid's. As a test of the cut, the change from r²SCAN+rVV10 to ωB97M-V in the reaction energy differs by 0.01 eV between cluster and slab, or 1% of that value.", "zero_point_terms": "They are harmonic, from the vibrations of 7 atoms at and around the reacting bonds, with all the others held. Each is for r²SCAN+rVV10's own states, and needn't suit a method whose value is between others.", "warnings": "The optimiser's points go through the program's interface for dynamics, which can warn of a trajectory's energy whenever the search jumps to an unrelated structure. A real change of electronic state at a given structure shows against its single point, and is then listed as a doubt."}, "known_errors": ["This sort of step missed our check against measurements. Against 3 measured activation energies for an H atom to take hydrogen from silicon or diamond, with zero-point terms added and the lowest of our mechanisms for each, r²SCAN+rVV10 was off by 0.15 eV on average (131% of their mean size), and too low in each. Most of that error is diamond's, as silicon has almost no barrier.", "In 94 random steps of this kind, a second search with two to four times the tries found a path more than 0.1 eV lower, or one with no barrier, in 6, where barriers averaged 1.0 eV. Six slower ones hadn't ended, and neither search can find a mechanism that wasn't among its routes.", "On our structures, mostly of non-metals, VASP's single points repeated 133 of r²SCAN+rVV10's barriers to 0.008 eV on average (1% of their mean size), and 159 reaction energies to 0.012 eV (1%). A finer k-mesh moved such values by under 0.01 eV on average (under 1%), and by 0.17 eV at most.", "Energies are electronic ones, extrapolated to no smearing, with no zero-point, thermal or entropy terms and no spin–orbit coupling. They hold for this slab and coverage, and the slab's size wasn't varied for this case."], "reacting_bonds": {"site_and_mechanism": "the radical bonds to the H atom", "bonds_to_form": ["H161–H159"], "bonds_to_break": ["Si11–H159"]}, "outcome": "No barrier was found along this path. DFT followed it downhill to the reacted state. It starts 0.03 eV below the reactants apart, with the gas's nearest atom 2.4 Å from one of the surface's.", "values": [{"quantity": "barrier from the path's start to its end", "definition": "No saddle was found, in r²SCAN+rVV10. The other methods didn't test that.", "eV": {"r²SCAN+rVV10": 0.0}}, {"quantity": "reaction energy", "definition": "The energy of the products apart less that of the reactants apart. It's negative where the step releases energy. The surface after was relaxed from this path's end, and may not be in its lowest form.", "eV": {"r²SCAN+rVV10": -1.18, "CCSD(T) on a cluster": -1.06, "HSE06-D3(BJ)": -1.1, "rev-vdW-DF2": -1.29, "RPBE": -1.23, "ωB97M-V": -1.0}, "agreement": "The slab's 4 methods with dispersion agree on the sign, and span 0.29 eV, or 25% of r²SCAN+rVV10's value. RPBE, without dispersion, has the same sign as r²SCAN+rVV10.", "zero_point_term_to_add_eV": {"r²SCAN+rVV10": 0.06}}, {"quantity": "reaction energy before anything leaves", "definition": "The energy of the path's end less that of the reactants apart.", "eV": {"r²SCAN+rVV10": -1.2, "CCSD(T) on a cluster": -1.09, "HSE06-D3(BJ)": -1.15, "rev-vdW-DF2": -1.33, "RPBE": -1.23, "ωB97M-V": -1.03}, "agreement": "The slab's 4 methods with dispersion agree on the sign, and span 0.30 eV, or 25% of r²SCAN+rVV10's value. RPBE, without dispersion, has the same sign as r²SCAN+rVV10.", "zero_point_term_to_add_eV": {"r²SCAN+rVV10": 0.1}}, {"quantity": "desorption energy of what leaves", "definition": "The energy of the products apart less that of the path's end. It includes the surface's relaxation afterwards, and no barrier to it was searched for.", "eV": {"r²SCAN+rVV10": 0.02, "CCSD(T) on a cluster": 0.04, "HSE06-D3(BJ)": 0.05, "rev-vdW-DF2": 0.05, "RPBE": 0.0, "ωB97M-V": 0.04}, "agreement": "The slab's 4 methods with dispersion agree on the sign, and span 0.03 eV.", "zero_point_term_to_add_eV": {"r²SCAN+rVV10": -0.04}}], "states": {"about": "All of these are r²SCAN+rVV10's, unless a key names another method. An atom's number is its place in the cell, and a bonded neighbour is any atom within about 1.3 times the sum of the covalent radii, which at a saddle can be a mere contact. Energies count from the surface before the step, with any arriving gas far away. Stiff vibrations are the harmonic ones above 1300 cm⁻¹, of the atoms around the reacting bonds alone. Bader's charges are left out where their basins were doubtful, and on a slab with covalent bonds between like atoms, where their signs can mislead. Löwdin's are on another scale, and are too positive by the electrons that their orbitals miss, as their mean shows. Atoms' moments are Hirshfeld's. A slab's gap and edges are those of the whole thin slab at its k-points, surface states and underside included, so they aren't the material's own. Those points omit Γ, so they can overstate even the slab's gap, and serve only to compare states. Where a molecule has no bound empty level, its LUMO is a state of its box. The dipole is the whole cell's, and is positive where its positive end is on top.", "in_order": [{"state": "the surface before the step", "is": "a minimum", "lengths_Å": {"Si11–H159": 1.49}, "stiff_vibrations_per_cm": [2152, 2158], "bonded_neighbours_Å": {"Si11": "H159 1.49, Si23 2.37, Si27 2.37, Si12 2.42", "H159": "Si11 1.49"}, "loewdin_charges_e": {"Si11": 0.15, "H159": -0.04, "mean of all atoms": 0.04}, "gap_eV": {"r²SCAN+rVV10": 1.82, "HSE06-D3(BJ)": 2.27}, "band_edges_from_the_vacuum_eV": {"r²SCAN+rVV10": {"highest_filled": -5.42, "lowest_empty": -3.6}, "HSE06-D3(BJ)": {"highest_filled": -5.66, "lowest_empty": -3.39}}, "dipole_e_Å": 0.18}, {"state": "the arriving gas", "is": "an atom of H", "bonded_neighbours_Å": {"H161": "none"}, "loewdin_charges_e": {"H161": 0.0, "mean of all atoms": 0.0}, "moments_muB": {"molecule": 1.0, "H161": 1.0}}, {"state": "the path's start", "is": "no minimum, but the point from which DFT's free relaxation began, as the potential's search placed it", "energy_eV": -0.03, "lengths_Å": {"H161–H159": 2.37, "Si11–H159": 1.5}}, {"state": "the path's end", "is": "a minimum", "energy_eV": -1.2, "lengths_Å": {"H161–H159": 0.74, "Si11–H159": 3.29}, "stiff_vibrations_per_cm": [2158, 4384], "bonded_neighbours_Å": {"Si11": "Si27 2.36, Si23 2.36, Si12 2.40", "H159": "H161 0.74", "H161": "H159 0.74"}, "loewdin_charges_e": {"Si11": 0.02, "H159": 0.03, "H161": 0.04, "mean of all atoms": 0.04}, "moments_muB": {"cell": 1.0, "Si11": 0.58}, "gap_eV": {"r²SCAN+rVV10": 1.21, "HSE06-D3(BJ)": 1.53}, "dipole_e_Å": 0.17}, {"state": "the surface after the step", "is": "a minimum", "stiff_vibrations_per_cm": [2158], "bonded_neighbours_Å": {"Si11": "Si27 2.36, Si23 2.36, Si12 2.40"}, "loewdin_charges_e": {"Si11": 0.02, "mean of all atoms": 0.04}, "moments_muB": {"cell": 1.0, "Si11": 0.6}, "gap_eV": {"r²SCAN+rVV10": 1.22, "HSE06-D3(BJ)": 1.54}, "band_edges_from_the_vacuum_eV": {"r²SCAN+rVV10": {"highest_filled": -5.09, "lowest_empty": -3.87}, "HSE06-D3(BJ)": {"highest_filled": -5.26, "lowest_empty": -3.73}}, "dipole_e_Å": 0.17}, {"state": "the leaving gas", "is": "a molecule of H₂", "lengths_Å": {"H161–H159": 0.74}, "stiff_vibrations_per_cm": [4431], "bonded_neighbours_Å": {"H159": "H161 0.74", "H161": "H159 0.74"}, "loewdin_charges_e": {"H159": 0.04, "H161": 0.04, "mean of all atoms": 0.04}, "homo_lumo_gap_eV": {"r²SCAN+rVV10": 10.91, "HSE06-D3(BJ)": 11.49}}]}, "structures": {"about": "Positions in Å of the reacting groups and the atoms that hold them, with the vacuum along +z. The slab is periodic in its plane, so two bonded atoms may be printed a cell apart. The minima and saddles are r²SCAN+rVV10's.", "the path's start": "Si11 8.55 7.80 14.88; Si12 10.96 7.80 14.88; Si23 7.92 5.85 13.68; Si27 7.92 9.75 13.69; H159 8.04 7.80 16.29; H161 7.73 7.71 18.64", "the path's end": "Si11 8.57 7.80 14.82; Si12 10.97 7.80 14.87; Si23 7.91 5.85 13.68; Si27 7.91 9.76 13.68; H159 6.66 7.67 17.49; H161 6.11 7.66 17.99"}, "run_times": ["relaxations with the learned potential PET-MAD and D3(BJ) (160 atoms): 24 s on 8 vCPUs (Intel Xeon).", "search for the step's paths with the learned potential PET-MAD and D3(BJ) (161 atoms): 473 s on 16 vCPUs (Intel Xeon).", "r²SCAN+rVV10 relaxation in our DFT code, with the learned potential PET-MAD choosing the steps, 2 runs (159 to 160 atoms): 138 to 169 s each on 16 vCPUs (AMD EPYC, Intel Xeon).", "r²SCAN+rVV10 single point in our DFT code, with a search for lower electronic states, 4 runs (159 to 161 atoms): 89 to 1,131 s each on 16 vCPUs (AMD EPYC, Intel Xeon).", "r²SCAN+rVV10 relaxation of a molecule in our DFT code, with the learned potential PET-MAD choosing the steps, 2 runs (1 to 2 atoms): 16 to 35 s each on 8 vCPUs (AMD EPYC, Intel Xeon).", "r²SCAN+rVV10 single point of a molecule in our DFT code, with a search for lower electronic states, 2 runs (1 to 2 atoms): 34 to 40 s each on 8 vCPUs (AMD EPYC, Intel Xeon).", "r²SCAN+rVV10 search for saddles and their ends in our DFT code, with the learned potential PET-MAD choosing the steps (161 atoms): 2,282 s on 16 vCPUs (Intel Xeon).", "rev-vdW-DF2 single point of a molecule in our DFT code, with a search for lower electronic states, 2 runs (1 to 2 atoms): 10 to 55 s each on 8 vCPUs (AMD EPYC, Intel Xeon).", "RPBE single point of a molecule in our DFT code, with a search for lower electronic states, 2 runs (1 to 2 atoms): 7 to 31 s each on 8 vCPUs (AMD EPYC, Intel Xeon).", "HSE06-D3(BJ) single point of a molecule in our DFT code, with a search for lower electronic states, 2 runs (1 to 2 atoms): 8 to 40 s each on 8 vCPUs (AMD EPYC, Intel Xeon).", "ωB97M-V single point of a molecule in our DFT code, with a search for lower electronic states, 2 runs (1 to 2 atoms): 18 to 145 s each on 8 vCPUs (AMD EPYC, Intel Xeon).", "rev-vdW-DF2 single point in our DFT code, with a search for lower electronic states (160 atoms): 98 s on 16 vCPUs (AMD EPYC).", "RPBE single point in our DFT code, with a search for lower electronic states (160 atoms): 108 s on 16 vCPUs (Intel Xeon).", "HSE06-D3(BJ) single point in our DFT code, with a search for lower electronic states (160 atoms): 1,959 s on 16 vCPUs (Intel Xeon).", "a run of our DFT code that needed more memory (160 atoms): 1,144 s on 16 vCPUs (AMD EPYC).", "ωB97M-V single point in our DFT code, with a search for lower electronic states (160 atoms): 61 s on one H100.", "rev-vdW-DF2 single points on 2 structures in our DFT code, with a search for lower electronic states (161 atoms): 773 s on 16 vCPUs (Intel Xeon).", "RPBE single points on 2 structures in our DFT code, with a search for lower electronic states (161 atoms): 538 s on 16 vCPUs (Intel Xeon).", "HSE06-D3(BJ) single points on 2 structures in our DFT code, with a search for lower electronic states (161 atoms): 2,380 s on 16 vCPUs (Intel Xeon Platinum 8488C).", "ωB97M-V single points on 2 structures in our DFT code, with a search for lower electronic states (161 atoms): 3,106 s on 16 vCPUs (AMD EPYC).", "r²SCAN+rVV10 force constants by finite differences in our DFT code, 3 runs (159 to 161 atoms): 773 to 2,018 s each on 16 vCPUs (Intel Xeon).", "r²SCAN+rVV10 force constants by finite differences in our DFT code, 2 runs (1 to 2 atoms): 24 to 126 s each on 8 vCPUs (AMD EPYC, Intel Xeon).", "single points of a molecule or a capped cluster in HSE06-D3(BJ), ωB97M-V, r²SCAN+rVV10, in a triple-zeta basis, in our DFT code, 5 runs (1 to 15 atoms): 3 to 31 s each on 8 vCPUs (AMD EPYC, Intel Xeon).", "CCSD(T) of a molecule or a capped cluster in a triple-zeta basis, with MP2 in a quadruple-zeta one, in our DFT code, 5 runs (1 to 15 atoms): 2 to 419 s each on 8 vCPUs (AMD EPYC, Intel Xeon)."]}